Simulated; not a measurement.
{"formula": "Ba2InTiS5", "space_group": "Cmc2_1", "property": "electric field gradients and quadrupole couplings", "method": {"name": "r²SCAN+rVV10", "program": "dft", "known_error": "In our tests on 74 crystals, none a known magnet or with a U, 83 quadrupole couplings lay typically 10% from the measured ones, but small ones can be far off, and in four salts with nearly degenerate d orbitals Fe's Mössbauer splittings were mostly 1.6 to 3 times too large."}, "notes": ["The gradients are for atoms at rest. Vzz is the tensor's principal value of largest size. A coupling is the size of eQVzz/h, for the isotope's tabulated quadrupole moment Q (Stone, IAEA, INDC(NDS)-0833, 2021). A site's number counts its element's sites in the structure's order.", "Spin–orbit coupling is left out, which can move the gradients at and beside In. In our tests it moved some heavy elements' by next to nothing, and Bi's in Bi₂Se₃ by over half.", "The gradients are those of the magnetic state, whose order, uneven filling of the orbitals or slight distortion can give a site a gradient or an asymmetry that the structure's symmetry forbids. Where it makes a site's atoms differ, the largest is given. An NQR line leaves out the hyperfine field of that order, which would split it.", "The remaining notes are on the crystal's structure and ground state.", "Without a U, the gap in r²SCAN+rVV10 of a compound with moments on an open d shell can be several times too narrow.", "r²SCAN+rVV10 can choose the wrong magnetic order, or give one to a crystal that really has none."], "caution": "Some of these results are doubtful; see the notes after them.", "structure": {"cell": {"a": 4.032, "b": 17.67, "c": 12.64}, "sites": [["Ba", "4a", 0, 0.1189, 0], ["Ba", "4a", 0, 0.1391, 0.3855], ["In", "4a", 0, 0.4459, 0.2423], ["Ti", "4a", 0, 0.2164, 0.6698], ["S", "4a", 0, 0.0561, 0.631], ["S", "4a", 0, 0.2901, 0.0493], ["S", "4a", 0, 0.31, 0.3066], ["S", "4a", 0, 0.3477, 0.6873], ["S", "4a", 0, 0.4948, 0.9129]], "relaxed_in": "r²SCAN+rVV10", "starting_structure": "a calculated one from the Alexandria database"}, "values": {"sites": {"Ba1": {"Vzz_1e21_V_per_m2": -9.93, "asymmetry": 0.12, "isotope": "137Ba", "quadrupole_coupling_size_MHz": 56.7, "highest_NQR_line_MHz": 28.4}, "Ba2": {"Vzz_1e21_V_per_m2": -1.72, "asymmetry": 0.86, "isotope": "137Ba", "quadrupole_coupling_size_MHz": 9.79, "highest_NQR_line_MHz": 5.47}, "In": {"Vzz_1e21_V_per_m2": 10.5, "asymmetry": 0.73, "Vzz_axis": "towards a neighbouring S", "isotope": "115In", "quadrupole_coupling_size_MHz": 196, "highest_NQR_line_MHz": 31.2}, "Ti": {"Vzz_1e21_V_per_m2": 6.15, "asymmetry": 0.11, "isotope": "49Ti", "quadrupole_coupling_size_MHz": 36.7, "highest_NQR_line_MHz": 7.86}, "S1": {"Vzz_1e21_V_per_m2": 7.29, "asymmetry": 0.75, "isotope": "33S", "quadrupole_coupling_size_MHz": 12.2, "highest_NQR_line_MHz": 6.66}, "S2": {"Vzz_1e21_V_per_m2": 3.48, "asymmetry": 0.43, "isotope": "33S", "quadrupole_coupling_size_MHz": 5.83, "highest_NQR_line_MHz": 3.01}, "S3": {"Vzz_1e21_V_per_m2": -3.92, "asymmetry": 0.89, "isotope": "33S", "quadrupole_coupling_size_MHz": 6.57, "highest_NQR_line_MHz": 3.69}, "S4": {"Vzz_1e21_V_per_m2": -1.42, "asymmetry": 0.4, "isotope": "33S", "quadrupole_coupling_size_MHz": 2.38, "highest_NQR_line_MHz": 1.22}, "S5": {"Vzz_1e21_V_per_m2": 11.3, "asymmetry": 0.09, "isotope": "33S", "quadrupole_coupling_size_MHz": 19.0, "highest_NQR_line_MHz": 9.53}}}, "ground_state": {"method": "r²SCAN+rVV10", "program": "dft", "energy_above_hull_meV_per_atom": 50, "magnetic_order": "antiferromagnetic"}, "notes_on_the_results": {"notes": ["By Löwdin's projections, In's p orbital along the axis of Vzz holds 0.50 electrons, and the two across it 0.55 each on average. These counts move charge from anions to cations, so they compare only between sites with like neighbours, and to about 0.03 electron. In our tests an imbalance of under 0.2 electron followed the gradient poorly.", "Where the asymmetry is near 1, Vzz's sign and axis say little."]}, "run_times": {"this_property": ["r²SCAN+rVV10 single point with electric field gradients (18 atoms, 120 k-points, spin-polarised): 94 s on 16 vCPUs (AMD EPYC).", "r²SCAN+rVV10 single point (18 atoms, 120 k-points, spin-polarised): 99 s on 16 vCPUs (AMD EPYC).", "Together these used 51 vCPU-minutes."]}}